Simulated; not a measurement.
{"material": "amorphous SiO₂/largely crystalline HfO₂ with an oxide layer of 50% Mg and 50% Zr", "family": "dipole layers between amorphous silica and largely crystalline hafnia", "design": {"dopant": "Zr", "codopant": "Mg", "share": 50}, "added_cations_1e14_per_cm2": {"Mg": 3.63, "Zr": 3.63}, "method": "Learned potentials made this structure. NEP89 quenched the two films, and PET-MAD relaxed them, and then, with every mass set to 25 u, melted the middle of the stack at 5000 K, held it at 3200 K for 4.5 ps, cooled it to 1400 K in 9 ps and then to 100 K, and relaxed it. r²SCAN at 500 eV (PAW, Γ point, dipole correction) then relaxed it for up to 12 steps, towards 0.12 eV/Å. Atoms tagged 0 stayed where the potentials put them, and those tagged 2 moved as one body. The undoped stacks' and crystalline oxides' values were calculated beforehand in the DFT code, with the same PAW files. A threshold shift is the vacuum step of a blank, which is the same stack with a layer of HfO₂, less this stack's.", "check_against_measurements": "This method missed its check: for six elements, differences between mean shifts were 0.32 V off, where 0.25 was allowed and predicting no change gives 0.44. That supports a large change's direction, and not its size. The other quantities are unchecked. No measured shift was compared for Zr.", "limits": "There is no silicon channel, gate metal or fixed charge, and the layer was put at the interface by hand. The potentials have no explicit long-range electrostatics. PET-MAD's energies favour large dipoles more than r²SCAN's do, so it probably exaggerates differences between layers. The slab's free faces can set its gap. The melt's height is fixed by an assumed volume for each oxide, which the added thickness mostly repeats.", "note": "This is one small glass. Its step scatters from glass to glass by 0.6 to 1.2 V, depending on the layer, so only the mean of many is a prediction. A state's shares are as the DFT code divides it among the atoms, and another division would give other shares.", "zero_of_the_shifts": "The blank only adds HfO₂ to HfO₂, which should shift nothing, yet its vacuum step lies 0.26 ± 0.05 V from that of the stack with no layer, for an unknown cause. So the zero of these shifts is unsure by about that much, and those from the blank were mostly more negative than the measured ones. This layer's mean shift is negative from the blank and positive from the stack with no layer, so the calculation doesn't show which way it moves a threshold.", "threshold_shift_of_all_cells_V": {"mean": -0.186, "standard_error": 0.068, "cells": 127, "mean_from_the_stack_with_no_layer": 0.075}, "r2SCAN": {"vacuum_step_hafnia_less_silica_eV": -1.617, "slab_gap_eV": 3.985, "highest_filled_state_shares": {"Si": 0.01, "O": 0.94, "Hf": 0.03, "Zr": 0.01, "Mg": 0.0}, "lowest_empty_state_shares": {"Si": 0.0, "O": 0.39, "Hf": 0.6, "Zr": 0.0, "Mg": 0.0}, "threshold_shift_V": -0.465, "largest_force_left_eV_per_angstrom": 0.075, "dopants": {"Mg": {"effective_coordination_number": 4.09, "oxygen_bond_angstrom": 1.987, "share_of_its_oxygens_on_Si": 0.93, "share_of_its_oxygens_on_Hf": 0.07}, "Zr": {"effective_coordination_number": 5.5, "oxygen_bond_angstrom": 2.089, "share_of_its_oxygens_on_Si": 0.52, "share_of_its_oxygens_on_Hf": 0.52}}, "Si_O_Si_bridges": 38, "oxygens_on_one_Si": 20, "O_O_bonds": 0}, "structure_from_the_learned_potentials": {"cell_angstrom": [10.5, 10.5, 28.0], "elements": "Si Si Si O O Si O Si O O O O O Si O Si O Si O O O Si O O Si O O O O O Si Si Si O Si Si O Si O O O O Si O Si O O O O O Si Si O O O Si Si O O O Si O O Si O O O O O O O O Hf O O O Hf O O O O O O O O O O O Hf Hf O O O O Hf O Hf Hf Hf Hf Hf O O O O Hf O Hf O Hf Hf O O O O Hf O O Hf O Hf Hf Hf O O Hf Hf O Hf Hf O O O O Hf O O O O O O O O O O O O Zr Zr Mg Mg O Mg Mg O O Zr O O O O O O Zr", "tags": "10000010011110101010001000001111110011000001101000111111111011110110100012221221221222211111122111212121121212221121112221122111221221211122122111111111111111111111", "positions_angstrom": [[3.484, 3.271, 11.209], [4.351, 6.326, 8.594], [2.448, 8.462, 7.745], [2.838, 4.144, 5.905], [7.627, 9.33, 5.047], [5.653, 1.527, 7.494], [4.846, 1.106, 8.831], [7.677, 0.293, 5.742], [6.146, 0.677, 6.175], [6.796, 0.354, 14.558], [9.632, 7.582, 15.456], [4.054, 6.616, 10.213], [6.786, 8.271, 14.573], [7.079, 5.138, 5.848], [9.908, 1.579, 11.99], [1.261, 4.443, 6.155], [2.514, 3.92, 10.02], [0.442, 7.311, 6.096], [5.788, 9.313, 9.325], [1.574, 8.473, 6.362], [0.241, 3.421, 5.354], [9.214, 2.897, 5.67], [7.851, 3.023, 11.129], [8.537, 1.519, 5.011], [8.112, 7.9, 5.677], [5.745, 7.101, 8.436], [7.882, 7.853, 7.298], [10.353, 6.924, 7.547], [8.993, 6.775, 12.332], [1.484, 8.704, 15.037], [0.265, 7.281, 9.107], [6.373, 2.723, 11.82], [8.493, 7.403, 10.977], [0.797, 5.919, 9.846], [7.291, 6.694, 8.287], [4.309, 4.074, 6.584], [4.246, 8.101, 15.17], [5.21, 8.09, 13.918], [3.362, 9.729, 8.093], [4.557, 2.524, 6.896], [8.149, 4.062, 5.286], [8.451, 0.153, 7.16], [8.473, 1.536, 8.028], [9.678, 8.024, 10.035], [4.411, 10.138, 9.248], [7.405, 5.312, 7.439], [1.464, 8.351, 9.02], [3.285, 7.091, 7.659], [7.002, 2.208, 8.098], [9.685, 7.836, 5.243], [1.543, 10.173, 14.379], [6.933, 9.645, 15.592], [7.773, 6.456, 9.812], [3.219, 4.339, 12.486], [7.291, 8.474, 11.407], [9.292, 2.391, 10.706], [10.215, 0.303, 12.931], [9.046, 1.302, 9.517], [10.373, 3.469, 10.128], [4.376, 4.826, 8.018], [2.405, 4.407, 13.924], [3.05, 1.844, 11.65], [8.656, 2.049, 15.715], [1.046, 4.355, 9.417], [0.984, 4.418, 7.775], [3.836, 9.725, 10.718], [1.166, 10.022, 12.759], [9.368, 2.627, 7.268], [2.831, 0.517, 14.755], [7.318, 6.586, 5.113], [1.026, 5.926, 5.517], [5.529, 4.662, 5.658], [1.536, 9.881, 18.898], [3.819, 6.439, 21.166], [6.306, 1.192, 22.926], [3.819, 9.938, 21.168], [5.99, 2.952, 18.658], [6.348, 6.439, 20.969], [1.101, 6.435, 20.99], [5.058, 4.746, 19.311], [6.305, 4.69, 22.923], [3.507, 1.185, 22.986], [10.299, 1.155, 19.336], [8.746, 8.187, 22.989], [1.061, 4.685, 22.946], [6.306, 8.195, 22.919], [9.075, 2.932, 21.174], [4.986, 1.551, 15.781], [6.372, 10.07, 18.845], [3.302, 1.286, 16.685], [5.438, 8.208, 19.167], [8.094, 6.784, 17.862], [3.136, 9.92, 17.39], [6.348, 9.946, 20.965], [2.358, 6.436, 22.569], [6.116, 3.811, 16.703], [1.496, 6.459, 18.922], [9.245, 4.952, 17.738], [10.193, 1.184, 21.469], [9.122, 0.908, 17.602], [7.599, 9.937, 22.554], [8.416, 9.745, 16.212], [1.102, 9.937, 20.988], [6.491, 3.168, 13.399], [2.331, 4.623, 18.493], [2.357, 2.934, 22.569], [0.158, 6.587, 17.446], [10.19, 4.684, 21.472], [10.102, 4.784, 15.808], [7.599, 6.436, 22.556], [2.358, 9.936, 22.57], [9.075, 9.935, 21.172], [0.046, 8.197, 19.329], [7.574, 4.463, 18.803], [6.35, 2.935, 20.966], [1.168, 2.841, 18.798], [3.346, 4.294, 15.241], [5.202, 1.124, 19.382], [7.598, 2.933, 22.555], [3.506, 8.186, 22.985], [4.937, 4.688, 21.45], [3.933, 4.728, 17.093], [6.425, 6.232, 18.868], [1.103, 2.93, 20.987], [3.821, 2.937, 21.17], [9.401, 8.324, 17.467], [0.02, 2.858, 15.471], [2.661, 8.089, 18.973], [4.936, 8.19, 21.448], [4.938, 1.188, 21.449], [1.168, 3.406, 13.939], [1.062, 8.187, 22.946], [8.745, 4.683, 22.987], [10.442, 4.802, 19.343], [10.191, 8.186, 21.471], [1.562, 2.394, 16.671], [0.217, 9.973, 17.363], [2.611, 6.587, 16.839], [1.062, 1.188, 22.946], [8.748, 1.183, 22.988], [7.244, 1.423, 18.005], [9.076, 6.436, 21.177], [3.505, 4.688, 22.984], [5.121, 3.479, 11.025], [2.328, 1.239, 18.89], [5.178, 9.356, 12.865], [6.038, 1.14, 11.817], [4.049, 8.12, 17.206], [6.628, 2.437, 15.247], [7.08, 10.245, 12.654], [4.118, 0.457, 12.306], [8.291, 9.659, 18.666], [3.245, 6.225, 12.05], [8.727, 7.965, 13.798], [1.924, 5.991, 13.777], [8.974, 9.805, 13.002], [5.33, 8.236, 10.939], [4.909, 6.951, 12.798], [5.906, 9.447, 16.866], [0.185, 0.739, 14.516], [5.188, 6.358, 17.284], [4.088, 2.861, 17.811], [9.876, 2.935, 17.662], [0.962, 6.809, 15.438]]}, "structure_after_r2SCAN": {"cell_angstrom": [10.5, 10.5, 28.0], "elements": "Si Si Si O O Si O Si O O O O O Si O Si O Si O O O Si O O Si O O O O O Si Si Si O Si Si O Si O O O O Si O Si O O O O O Si Si O O O Si Si O O O Si O O Si O O O O O O O O Hf O O O Hf O O O O O O O O O O O Hf Hf O O O O Hf O Hf Hf Hf Hf Hf O O O O Hf O Hf O Hf Hf O O O O Hf O O Hf O Hf Hf Hf O O Hf Hf O Hf Hf O O O O Hf O O O O O O O O O O O O Zr Zr Mg Mg O Mg Mg O O Zr O O O O O O Zr", "tags": "10000010011110101010001000001111110011000001101000111111111011110110100012221221221222211111122111212121121212221121112221122111221221211122122111111111111111111111", "positions_angstrom": [[3.583, 3.288, 11.036], [4.351, 6.326, 8.594], [2.448, 8.462, 7.745], [2.838, 4.144, 5.905], [7.627, 9.33, 5.047], [5.653, 1.527, 7.494], [4.819, 1.146, 8.83], [7.677, 0.293, 5.742], [6.146, 0.677, 6.175], [6.927, 0.424, 14.31], [9.796, 7.655, 15.244], [4.064, 6.64, 10.184], [6.916, 8.32, 14.406], [7.079, 5.138, 5.848], [9.896, 1.668, 11.968], [1.261, 4.443, 6.155], [2.552, 3.941, 9.923], [0.442, 7.311, 6.096], [5.824, 9.37, 9.238], [1.574, 8.473, 6.362], [0.241, 3.421, 5.354], [9.214, 2.897, 5.67], [7.898, 3.119, 10.995], [8.537, 1.519, 5.011], [8.112, 7.9, 5.677], [5.745, 7.101, 8.436], [7.882, 7.853, 7.298], [10.353, 6.924, 7.547], [9.019, 6.721, 12.256], [1.656, 8.733, 14.747], [0.285, 7.282, 9.092], [6.408, 2.776, 11.613], [8.526, 7.381, 10.92], [0.814, 5.931, 9.842], [7.291, 6.694, 8.287], [4.309, 4.074, 6.584], [4.356, 8.169, 14.979], [5.35, 8.126, 13.761], [3.362, 9.729, 8.093], [4.557, 2.524, 6.896], [8.149, 4.062, 5.286], [8.451, 0.153, 7.16], [8.473, 1.536, 8.028], [9.684, 8.032, 9.986], [4.421, 10.165, 9.219], [7.405, 5.312, 7.439], [1.475, 8.357, 9.021], [3.285, 7.091, 7.659], [7.002, 2.208, 8.098], [9.685, 7.836, 5.243], [1.682, 10.215, 14.127], [7.066, 9.728, 15.354], [7.783, 6.426, 9.794], [3.404, 4.36, 12.32], [7.36, 8.49, 11.305], [9.322, 2.438, 10.645], [10.29, 0.338, 12.792], [9.072, 1.299, 9.507], [10.421, 3.484, 10.091], [4.376, 4.826, 8.018], [2.531, 4.396, 13.704], [3.172, 1.866, 11.51], [8.77, 2.171, 15.403], [1.076, 4.379, 9.393], [0.984, 4.418, 7.775], [3.883, 9.706, 10.685], [1.24, 10.099, 12.523], [9.368, 2.627, 7.268], [2.99, 0.568, 14.441], [7.318, 6.586, 5.113], [1.026, 5.926, 5.517], [5.529, 4.662, 5.658], [1.689, 9.95, 18.61], [3.989, 6.511, 20.872], [6.476, 1.265, 22.632], [3.989, 10.011, 20.874], [6.119, 3.008, 18.36], [6.519, 6.512, 20.675], [1.272, 6.507, 20.696], [5.217, 4.816, 19.016], [6.476, 4.763, 22.629], [3.677, 1.257, 22.692], [10.449, 1.24, 19.04], [8.916, 8.259, 22.695], [1.231, 4.758, 22.652], [6.476, 8.268, 22.625], [9.246, 3.004, 20.88], [5.156, 1.547, 15.608], [6.55, 10.153, 18.569], [3.43, 1.355, 16.414], [5.594, 8.281, 18.894], [8.263, 6.867, 17.614], [3.243, 9.981, 17.088], [6.518, 10.018, 20.671], [2.528, 6.508, 22.275], [6.193, 3.886, 16.412], [1.669, 6.515, 18.642], [9.405, 5.035, 17.45], [10.364, 1.256, 21.175], [9.275, 0.99, 17.305], [7.769, 10.009, 22.26], [8.556, 9.826, 15.953], [1.273, 10.009, 20.694], [6.447, 3.268, 13.178], [2.48, 4.675, 18.24], [2.528, 3.007, 22.275], [0.316, 6.664, 17.194], [10.361, 4.756, 21.178], [10.31, 4.878, 15.533], [7.769, 6.509, 22.262], [2.528, 10.008, 22.276], [9.245, 10.007, 20.878], [0.208, 8.276, 19.052], [7.714, 4.524, 18.456], [6.521, 3.007, 20.672], [1.318, 2.907, 18.499], [3.448, 4.27, 15.027], [5.352, 1.188, 19.087], [7.769, 3.006, 22.261], [3.676, 8.258, 22.691], [5.107, 4.761, 21.156], [4.102, 4.798, 16.835], [6.588, 6.306, 18.573], [1.273, 3.003, 20.693], [3.992, 3.01, 20.876], [9.559, 8.408, 17.216], [0.145, 2.935, 15.184], [2.822, 8.159, 18.718], [5.106, 8.262, 21.154], [5.108, 1.261, 21.155], [1.297, 3.399, 13.643], [1.232, 8.26, 22.652], [8.915, 4.756, 22.693], [10.586, 4.873, 19.056], [10.362, 8.259, 21.177], [1.684, 2.449, 16.388], [0.371, 10.047, 17.082], [2.772, 6.627, 16.61], [1.232, 1.26, 22.652], [8.918, 1.255, 22.694], [7.396, 1.501, 17.705], [9.246, 6.508, 20.883], [3.675, 4.76, 22.69], [5.196, 3.509, 10.762], [2.476, 1.306, 18.608], [5.308, 9.388, 12.72], [6.118, 1.188, 11.636], [4.207, 8.196, 16.999], [6.728, 2.5, 14.981], [7.2, 10.29, 12.414], [4.209, 0.501, 12.262], [8.461, 9.758, 18.401], [3.34, 6.274, 11.986], [8.824, 8.001, 13.64], [2.048, 5.982, 13.569], [9.075, 9.815, 12.836], [5.402, 8.246, 10.824], [5.056, 6.959, 12.678], [6.049, 9.521, 16.63], [0.317, 0.746, 14.365], [5.36, 6.436, 17.003], [4.202, 2.927, 17.552], [10.012, 3.018, 17.36], [1.113, 6.85, 15.211]]}, "run_times": ["melt and quench of 2 cells with the learned potential PET-MAD, 64 runs (164 atoms): 2,145 to 4,724 s each on 4 vCPUs (AMD EPYC, Intel Xeon).", "r²SCAN relaxation, 127 runs (164 atoms): 98 to 1,416 s each on 16 vCPUs (AMD EPYC, Intel Xeon).", "HSE06 single point, 4 runs (164 atoms): 370 to 740 s each on 16 vCPUs (AMD EPYC, Intel Xeon)."]}